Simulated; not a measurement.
{"formula": "SrCa2SbO6", "space_group": "P1", "property": "band gap", "method": {"name": "HSE06, without phonons or spin–orbit coupling, but for the values that name the coupling", "program": "dft", "known_error": "We have no test on such magnets, and in our tests on 44 magnetic insulators of 3d metals HSE06 missed the measured gap by 0.7 eV on average."}, "notes": ["Whether the gap is direct is judged in the zone of the magnetic cell, which is twice as large as the crystal's primitive cell and folds its bands.", "That is with the moments along c, and is only an estimate, since a magnet's band edges may be other states in the two methods.", "The remaining notes are on the crystal's structure and ground state.", "r²SCAN can choose the wrong magnetic order, or give one to a crystal that really has none."], "caution": "The crystal's structure or ground state is in some doubt; see the notes after the results.", "structure": {"cell": {"a": 5.691, "b": 5.758, "c": 6.072, "alpha": 92.05, "beta": 117.05, "gamma": 118.68}, "sites": [["Sr", "1a", 0, 0, 0], ["Ca", "1a", 0.5375, 0.2644, 0.8211], ["Ca", "1a", 0.5703, 0.793, 0.3636], ["Sb", "1a", 0.9688, 0.4803, 0.4763], ["O", "1a", 0.0543, 0.4237, 0.188], ["O", "1a", 0.0672, 0.232, 0.6569], ["O", "1a", 0.4105, 0.817, 0.6685], ["O", "1a", 0.5394, 0.1386, 0.2163], ["O", "1a", 0.8099, 0.5893, 0.6576], ["O", "1a", 0.8271, 0.6651, 0.2081]], "relaxed_in": "r²SCAN", "starting_structure": "a calculated one from the Alexandria database"}, "values": {"band_gap_eV": 1.98, "gap_type": "direct", "least_direct_gap_eV": 1.98, "band_gap_with_spin_orbit_eV": 1.97, "sizes_of_the_largest_moments_within_atomic_spheres_μB": {"O": 0.48}}, "ground_state": {"method": "r²SCAN", "program": "dft", "energy_above_hull_meV_per_atom": 125, "band_gap_eV": 0.67, "band_gap_with_spin_orbit_eV": 0.66, "magnetic_order": "antiferromagnetic", "kind_of_order_is_decided_in_this_method": false}, "notes_on_the_results": {"notes": ["The gap with spin–orbit coupling is HSE06's, less the 0.01 eV that the coupling takes from the gap in r²SCAN on this structure.", "The remaining notes are on the crystal's structure and ground state.", "The crystal's relaxation began in space group R3 with 10 atoms in the primitive cell, and didn't keep that symmetry.", "Against the structure on which the magnetic orders were first compared, the lowest one's relaxation strains the crystal by up to 2.4% and shifts atoms by up to 0.19 Å."]}, "run_times": {"this_property": ["HSE06 single point with band energies (20 atoms, 24 k-points, bands at 10 k-points, spin-polarised): 1.7 min on 16 vCPUs (Intel Xeon)."]}}